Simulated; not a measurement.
{"formula": "FeMoO4", "space_group": "C2/m", "property": "electric field gradients and quadrupole couplings", "method": {"name": "r²SCAN+U (U = 2.5 eV on Fe and 2.7 eV on Mo)", "program": "dft", "known_error": "In our tests on 74 crystals, none a known magnet or with a U, 83 quadrupole couplings lay typically 10% from the measured ones, but small ones can be far off, and in four salts with nearly degenerate d orbitals Fe's Mössbauer splittings were mostly 1.6 to 3 times too large."}, "notes": ["The gradients are for atoms at rest. Vzz is the tensor's principal value of largest size. A coupling is the size of eQVzz/h, for the isotope's tabulated quadrupole moment Q (Stone, IAEA, INDC(NDS)-0833, 2021). A site's number counts its element's sites in the structure's order.", "The gradients are those of the magnetic state, whose order, uneven filling of the orbitals or slight distortion can give a site a gradient or an asymmetry that the structure's symmetry forbids. Where it makes a site's atoms differ, the largest is given. An NQR line leaves out the hyperfine field of that order, which would split it.", "The remaining notes are on the crystal's structure and ground state.", "In our tests on oxides, the gap in r²SCAN with a U missed measured ones by 0.5 eV on average, and was about as often too wide as too narrow.", "r²SCAN+U can choose the wrong magnetic order, or give one to a crystal that really has none."], "caution": "Some of these results are doubtful; see the notes after them.", "structure": {"cell": {"a": 10.35, "b": 9.374, "c": 7.111, "beta": 106.38}, "sites": [["Fe", "4g", 0, 0.1822, 0], ["Fe", "4i", 0.2042, 0, 0.3569], ["Mo", "4h", 0, 0.2483, 0.5], ["Mo", "4i", 0.2669, 0, 0.8995], ["O", "4i", 0.1406, 0, 0.0371], ["O", "4i", 0.1934, 0, 0.6436], ["O", "8j", 0.0428, 0.153, 0.3041], ["O", "8j", 0.1365, 0.3461, 0.0367], ["O", "8j", 0.139, 0.3549, 0.6068]], "relaxed_in": "r²SCAN+U (U = 2.5 eV on Fe and 2.7 eV on Mo)", "starting_structure": "a calculated one from the Materials Project"}, "values": {"sites": {"Fe1": {"Vzz_1e21_V_per_m2": 17.6, "asymmetry": 0.59}, "Fe2": {"Vzz_1e21_V_per_m2": 18.9, "asymmetry": 0.02}, "Mo1": {"Vzz_1e21_V_per_m2": -9.9, "asymmetry": 0.61, "isotope": "95Mo", "quadrupole_coupling_size_MHz": 5.27, "highest_NQR_line_MHz": 1.48}, "Mo2": {"Vzz_1e21_V_per_m2": 4.19, "asymmetry": 0.34, "isotope": "95Mo", "quadrupole_coupling_size_MHz": 2.23, "highest_NQR_line_MHz": 0.655}, "O1": {"Vzz_1e21_V_per_m2": 2.38, "asymmetry": 0.28, "Vzz_axis": "towards a neighbouring Mo", "isotope": "17O", "quadrupole_coupling_size_MHz": 1.47, "highest_NQR_line_MHz": 0.435}, "O2": {"Vzz_1e21_V_per_m2": 2.99, "asymmetry": 0.55, "Vzz_axis": "towards a neighbouring Mo", "isotope": "17O", "quadrupole_coupling_size_MHz": 1.85, "highest_NQR_line_MHz": 0.527}, "O3": {"Vzz_1e21_V_per_m2": -3.78, "asymmetry": 0.95, "Vzz_axis": "at 83° to its shortest bond (to Mo)", "isotope": "17O", "quadrupole_coupling_size_MHz": 2.34, "highest_NQR_line_MHz": 0.624}, "O4": {"Vzz_1e21_V_per_m2": 3.27, "asymmetry": 0.63, "Vzz_axis": "towards a neighbouring Mo", "isotope": "17O", "quadrupole_coupling_size_MHz": 2.02, "highest_NQR_line_MHz": 0.569}, "O5": {"Vzz_1e21_V_per_m2": 3.24, "asymmetry": 0.44, "Vzz_axis": "towards a neighbouring Mo", "isotope": "17O", "quadrupole_coupling_size_MHz": 2.01, "highest_NQR_line_MHz": 0.581}}}, "ground_state": {"method": "r²SCAN+U", "program": "dft", "energy_above_hull_meV_per_atom": 19, "magnetic_order": "antiferromagnetic"}, "notes_on_the_results": {"notes": ["By Löwdin's projections, O3's p orbital along the axis of Vzz holds 1.72 electrons, and the two across it 1.64 each on average; O4's p orbital along the axis of Vzz holds 1.55 electrons, and the two across it 1.65 each on average; O5's p orbital along the axis of Vzz holds 1.55 electrons, and the two across it 1.65 each on average. These counts move charge from anions to cations, so they compare only between sites with like neighbours, and to about 0.03 electron. In our tests an imbalance of under 0.2 electron followed the gradient poorly.", "Where the asymmetry is near 1, Vzz's sign and axis say little.", "The remaining notes are on the crystal's structure and ground state.", "Another structure of this formula, one built by analogy with a form of MnMoO₄, in space group P2/c, lies 11 meV per atom below the crystal.", "The electrons with a U may settle in several states, and this is the lowest that a search found in this cell."]}, "run_times": {"this_property": ["r²SCAN+U single point with electric field gradients (48 atoms, 72 k-points, spin-polarised): 55 s on 16 vCPUs (AMD EPYC).", "r²SCAN+U single point (48 atoms, 72 k-points, spin-polarised): 60 s on 16 vCPUs (AMD EPYC).", "Together these used 31 vCPU-minutes."]}}